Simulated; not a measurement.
{"formula": "KIn(CO3)2", "space_group": "R-3", "property": "relaxed structure and formation energy", "method": {"name": "r²SCAN", "program": "dft", "known_error": "On oxides and halides in our tests, it missed measured formation enthalpies by 0.07 eV per atom and volumes by 1% on average. Its competing phases and elements may have used any of our builds. Put on one zero, their energies agreed within 0.13 meV per atom in nine of ten, but about one magnetic run in fifty ended in another state."}, "notes": ["A learned potential took the relaxation's first steps, and DFT finished it. No distortion of lower symmetry was looked for, except any that an order of spins or orbitals brings, so the crystal may be unstable against one.", "The hull is built from a list of measured and predicted phases of these elements, in the same method. Most of those were relaxed by a learned potential and then loosely by DFT, which in a few left the potential's cell as it was.", "Our list of phases has no other structure of this formula, so none was compared.", "The gap in r²SCAN is typically 20 to 30% too narrow, by our tests."], "values": {"formation_energy_eV_per_atom": -1.744, "energy_above_hull_meV_per_atom": 0, "cohesive_energy_eV_per_atom": 5.3, "band_gap_eV": 4.16, "gap_is_direct": false, "least_direct_gap_eV": 4.79, "density_g_per_cm3": 3.45, "volume_Å3_per_atom": 13.19, "magnetic_order": "none", "dimensions_of_bonding": 3, "is_polar": false, "nearest_neighbours_Å": {"C–O": 1.29, "In–O": 2.16, "K–O": 2.71}, "neighbours": {"K": "6 O at 2.71 Å [KO₆ octahedron, angles 78 to 102°; 6 more O at 3.53 Å]", "In": "6 O at 2.16 Å [InO₆ octahedron]", "C": "3 O at 1.29 Å", "O": "1 C at 1.29 Å, 1 In at 2.16 Å (C–O–In 127°) and 1 K at 2.71 Å"}, "lowest_mixture_of_other_formulas": [{"formula": "K2C2O5", "space_group": "P2_1", "share_of_atoms": 0.45, "formation_energy_eV_per_atom": -1.768, "structure_is_from": "our own calculations"}, {"formula": "CO2", "space_group": "Pa-3", "share_of_atoms": 0.3, "formation_energy_eV_per_atom": -1.365, "structure_is_from": "the Materials Project"}, {"formula": "In2O3", "space_group": "Ia-3", "share_of_atoms": 0.25, "formation_energy_eV_per_atom": -1.851, "structure_is_from": "the Materials Project"}], "energy_above_that_mixture_meV_per_atom": -77}, "structure": {"cell": {"a": 4.963, "c": 18.552}, "sites": [["K", "3a", 0, 0, 0], ["In", "3b", 0, 0, 0.5], ["C", "6c", 0, 0, 0.2317], ["O", "18f", 0.0328, 0.2737, 0.2334]], "relaxed_in": "r²SCAN", "before_relaxation": {"source": "a guess, made by putting other elements into another crystal's structure, and relaxing or resizing it with learned potentials", "space_group": "R-3", "cell": {"a": 4.958, "c": 18.556}, "sites": [["K", "3a", 0, 0, 0], ["In", "3b", 0, 0, 0.5], ["C", "6c", 0, 0, 0.2317], ["O", "18f", 0.0305, 0.2731, 0.2334]]}}, "notes_on_the_results": {"notes": ["Through its 6 O, In shares corners with 6 C. Through its 3 O, C shares corners with 3 In. That count leaves out K.", "The formation energy is relative to bcc K, tetragonal In, graphite and O₂ molecules.", "The relaxed crystal is itself among the listed phases, one built by analogy with a form of NaInC₂O₆.", "No moments survive from a start with parallel spins.", "The band gap is indirect, from the zone-boundary point k = (0.5, 0, 0.5) to Γ. The least direct gap lies at Γ. Here k is in the reciprocal axes of the conventional cell."]}, "run_times": {"relaxation_and_ground_state": ["The learned potential PET-MAD, first guess at the structure, which DFT may not use (10 atoms): 11 s on 4 vCPUs (AMD EPYC).", "r²SCAN single point, 2 runs (10 atoms): 9 s (81 k-points, spin-polarised) and 13 s (320 k-points) on 4 vCPUs (Intel Xeon).", "r²SCAN relaxation (10 atoms, 81 k-points, 6 steps): 11 s on 4 vCPUs (Intel Xeon).", "r²SCAN single point with band energies, 2 runs (10 atoms, 81 k-points): 10 s (bands at 25 k-points) and 11 s (bands at 98 k-points) on 4 vCPUs (Intel Xeon).", "Together these used 4.3 vCPU-minutes."]}}